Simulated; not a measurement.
{"formula": "TiVIrAl", "space_group": "F-43m", "property": "Mössbauer parameters", "of": {"nucleus": "193Ir"}, "method": {"name": "r²SCAN", "program": "dft", "known_error": "In our tests its isomer shifts missed 7 measured ones by 0.12 mm/s on average, of a range of 2.5, but none was in an alloy."}, "notes": ["The parameters are for atoms at rest. They are calculated with harder PAW data than usual. Velocities are for the γ ray of 73 keV.", "The hyperfine field rests on the calculated magnetic order, leaves out its orbital and dipolar parts, which can be as large, and isn't given as a value. It has hardly been tested at this nucleus, and may be several times off.", "The isomer shift is against Ir metal, from the density at the nucleus by a straight line that is fitted to the measured shifts of 7 sites. So few sites make the known error itself unsure, and five of them are complex ions, which we calculated in salts of our own choice.", "The values leave out spin–orbit coupling.", "The remaining notes are on the crystal's structure and ground state.", "In an intermetallic compound, boride, carbide or silicide of a transition metal, the gap in r²SCAN can be too wide as well as too narrow.", "r²SCAN can choose the wrong magnetic order, or give one to a crystal that really has none."], "structure": {"cell": {"a": 6.149}, "sites": [["Ti", "4a", 0, 0, 0], ["V", "4c", 0.25, 0.25, 0.25], ["Ir", "4d", 0.75, 0.75, 0.75], ["Al", "4b", 0.5, 0.5, 0.5]], "relaxed_in": "r²SCAN", "starting_structure": "a calculated one from the Open Quantum Materials Database"}, "values": {"sites": {"Ir": {"isomer_shift_mm_per_s": 0.73, "quadrupole_splitting_mm_per_s": 0, "contact_hyperfine_field_T": null}}}, "ground_state": {"method": "r²SCAN", "program": "dft", "energy_above_hull_meV_per_atom": 0, "magnetic_order": "ferromagnetic"}, "notes_on_the_results": {"notes": ["At Ir the calculation gives a contact hyperfine field of −76.1 T, counted as positive along the crystal's net spin moment.", "By Löwdin's projections, Ir's d orbitals hold 8.02 electrons. These counts move charge from anions to cations, so they compare only between sites with like neighbours, and to about 0.03 electron."]}, "run_times": {"this_property": ["r²SCAN single point with electric field gradients (4 atoms, 9×9×9 k-mesh, spin-polarised, 800 eV cutoff): 15 s on 4 vCPUs (AMD EPYC).", "r²SCAN single point (4 atoms, 9×9×9 k-mesh, spin-polarised): 11 s on 4 vCPUs (AMD EPYC).", "Together these used 1.7 vCPU-minutes."]}}